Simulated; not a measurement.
{"material": "amorphous SiO₂/largely crystalline HfO₂ with an oxide layer of 75% B and 25% Sn", "family": "dipole layers between amorphous silica and largely crystalline hafnia", "design": {"dopant": "Sn", "codopant": "B", "share": 75}, "added_cations_1e14_per_cm2": {"B": 5.44, "Sn": 1.81}, "method": "Learned potentials made this structure. NEP89 quenched the two films, and PET-MAD relaxed them, and then, with every mass set to 25 u, melted the middle of the stack at 5000 K, held it at 3200 K for 4.5 ps, cooled it to 1400 K in 9 ps and then to 100 K, and relaxed it. r²SCAN at 500 eV (PAW, Γ point, dipole correction) then relaxed it for up to 12 steps, towards 0.12 eV/Å. Atoms tagged 0 stayed where the potentials put them, and those tagged 2 moved as one body. The undoped stacks' and crystalline oxides' values were calculated beforehand in the DFT code, with the same PAW files. A threshold shift is the vacuum step of a blank, which is the same stack with a layer of HfO₂, less this stack's.", "check_against_measurements": "This method missed its check: for six elements, differences between mean shifts were 0.32 V off, where 0.25 was allowed and predicting no change gives 0.44. That supports a large change's direction, and not its size. The other quantities are unchecked. No measured shift was compared for B. No measured shift was compared for Sn.", "limits": "There is no silicon channel, gate metal or fixed charge, and the layer was put at the interface by hand. The potentials have no explicit long-range electrostatics. PET-MAD's energies favour large dipoles more than r²SCAN's do, so it probably exaggerates differences between layers. The slab's free faces can set its gap. The melt's height is fixed by an assumed volume for each oxide, which the added thickness mostly repeats.", "note": "This is one small glass. Its step scatters from glass to glass by 0.6 to 1.2 V, depending on the layer, so only the mean of many is a prediction. A state's shares are as the DFT code divides it among the atoms, and another division would give other shares.", "zero_of_the_shifts": "The blank only adds HfO₂ to HfO₂, which should shift nothing, yet its vacuum step lies 0.26 ± 0.05 V from that of the stack with no layer, for an unknown cause. So the zero of these shifts is unsure by about that much, and those from the blank were mostly more negative than the measured ones. This layer's mean shift is negative from the blank and positive from the stack with no layer, so the calculation doesn't show which way it moves a threshold.", "threshold_shift_of_all_cells_V": {"mean": -0.013, "standard_error": 0.08, "cells": 111, "mean_from_the_stack_with_no_layer": 0.24}, "r2SCAN": {"vacuum_step_hafnia_less_silica_eV": -2.53, "slab_gap_eV": 2.744, "highest_filled_state_shares": {"Si": 0.03, "O": 0.9, "Hf": 0.01, "Sn": 0.0, "B": 0.06}, "lowest_empty_state_shares": {"Si": 0.02, "O": 0.51, "Hf": 0.15, "Sn": 0.32, "B": 0.01}, "threshold_shift_V": 0.664, "largest_force_left_eV_per_angstrom": 0.794, "dopants": {"B": {"effective_coordination_number": 2.77, "oxygen_bond_angstrom": 1.349, "share_of_its_oxygens_on_Si": 0.2, "share_of_its_oxygens_on_Hf": 0.6}, "Sn": {"effective_coordination_number": 6.22, "oxygen_bond_angstrom": 2.114, "share_of_its_oxygens_on_Si": 0.15, "share_of_its_oxygens_on_Hf": 1.0}}, "Si_O_Si_bridges": 41, "oxygens_on_one_Si": 14, "O_O_bonds": 0}, "structure_from_the_learned_potentials": {"cell_angstrom": [10.5, 10.5, 29.0], "elements": "Si O O O O Si O Si O O O O O O O O Si O O O O Si Si O Si Si Si Si O O O O O O O O O Si O O O Si Si O O O Si O Si Si Si Si O O Si O O O O O O O Si Si O O Si Si O Si O O O O O O O Hf O O O O O O Hf Hf Hf Hf Hf Hf Hf O O Hf Hf Hf Hf Hf Hf Hf Hf Hf Hf O O O O O Hf O O O Hf O O Hf O O O O O O O O O O O O O Hf O O Hf O O O O O Hf O O O O O O Sn O O B B O O B B O O O O Sn O O B O B O", "tags": "000001100110010111111111100010001000000110111110011101001001010011111110221112121112121112222121111112212212211121221112221222122211222211122112111111111111111111111", "positions_angstrom": [[9.438, 1.567, 7.461], [3.667, 6.087, 7.62], [10.252, 8.343, 5.84], [7.912, 2.169, 7.614], [0.241, 3.894, 8.742], [10.158, 9.317, 12.679], [5.36, 0.851, 12.532], [0.986, 3.529, 7.368], [6.335, 0.138, 7.375], [8.897, 8.03, 16.126], [6.329, 3.284, 11.703], [3.45, 8.221, 9.143], [4.907, 9.695, 5.483], [1.057, 2.045, 10.879], [9.073, 8.654, 8.34], [1.183, 3.029, 13.255], [0.972, 6.901, 11.31], [8.566, 2.813, 16.105], [0.245, 5.406, 11.049], [0.176, 9.07, 17.779], [3.398, 4.506, 9.546], [7.678, 8.014, 12.198], [7.188, 2.983, 15.256], [0.229, 9.828, 14.129], [9.859, 4.817, 9.762], [6.342, 1.71, 7.73], [2.511, 9.424, 8.553], [1.383, 8.343, 6.044], [6.178, 8.396, 11.885], [2.467, 2.821, 7.491], [5.47, 8.047, 7.424], [5.261, 2.635, 6.914], [6.968, 4.468, 14.555], [9.355, 0.16, 6.68], [1.267, 4.969, 6.694], [10.402, 2.577, 6.605], [9.43, 6.233, 9.08], [3.481, 10.419, 5.895], [10.253, 1.352, 8.855], [1.816, 10.367, 9.637], [5.211, 6.711, 9.801], [2.72, 5.62, 6.374], [4.041, 0.1, 13.048], [8.517, 3.88, 10.11], [6.238, 2.242, 9.296], [7.778, 1.474, 11.315], [2.033, 2.244, 12.119], [7.583, 8.795, 6.095], [6.082, 9.27, 6.56], [7.298, 2.818, 10.429], [6.655, 1.843, 12.482], [9.488, 7.726, 9.571], [2.229, 6.995, 5.61], [10.371, 10.289, 11.358], [9.071, 9.065, 6.751], [2.196, 9.582, 5.325], [3.968, 0.723, 14.807], [1.453, 8.596, 7.65], [3.56, 4.339, 5.707], [8.468, 7.827, 10.798], [3.37, 10.364, 7.535], [0.54, 7.861, 10.043], [4.518, 7.212, 8.432], [3.714, 2.834, 6.394], [5.882, 2.575, 16.163], [0.298, 7.809, 12.516], [4.141, 10.152, 16.128], [6.467, 5.852, 13.889], [2.681, 0.854, 12.597], [0.523, 0.7, 10.157], [3.294, 3.196, 11.686], [3.457, 1.497, 5.464], [0.332, 9.904, 21.649], [3.836, 2.131, 21.857], [7.237, 3.692, 18.16], [7.416, 1.168, 18.017], [2.777, 6.532, 17.294], [7.335, 0.658, 23.237], [5.297, 8.501, 19.899], [7.331, 9.904, 21.65], [5.104, 7.616, 17.718], [5.566, 0.748, 19.758], [2.029, 3.533, 20.008], [5.583, 7.065, 23.668], [9.058, 2.418, 18.032], [3.834, 0.657, 23.236], [7.348, 5.058, 19.515], [3.932, 7.374, 15.907], [0.246, 8.72, 15.762], [2.083, 8.496, 22.133], [9.084, 3.249, 22.153], [9.082, 4.623, 23.622], [2.084, 1.808, 23.673], [9.221, 7.622, 18.405], [5.584, 8.495, 22.133], [0.251, 4.904, 19.61], [5.722, 2.298, 18.143], [7.503, 10.358, 19.557], [4.513, 7.292, 11.62], [3.824, 4.617, 19.611], [3.828, 10.154, 19.565], [7.332, 5.915, 23.247], [3.833, 5.915, 23.247], [0.898, 6.985, 15.275], [9.082, 7.064, 23.668], [5.582, 9.869, 23.6], [7.599, 6.431, 17.891], [2.081, 4.623, 23.622], [5.584, 3.247, 22.154], [8.555, 9.168, 12.948], [9.175, 8.816, 20.03], [5.36, 9.151, 15.702], [0.333, 5.914, 23.246], [0.491, 6.487, 18.145], [3.831, 4.655, 21.668], [0.334, 0.658, 23.236], [1.361, 4.693, 14.882], [5.572, 3.569, 20.02], [7.548, 8.993, 18.118], [0.332, 4.656, 21.666], [5.583, 4.623, 23.621], [7.334, 4.657, 21.667], [9.112, 6.118, 19.844], [0.334, 2.133, 21.857], [9.086, 9.868, 23.601], [2.082, 7.064, 23.666], [3.808, 3.302, 18.099], [3.833, 7.379, 21.851], [0.332, 7.378, 21.849], [9.084, 8.494, 22.133], [5.383, 6.112, 19.54], [9.215, 0.871, 19.776], [2.085, 3.247, 22.153], [9.084, 1.807, 23.675], [7.333, 7.378, 21.85], [7.335, 2.133, 21.858], [9.092, 3.593, 19.921], [2.254, 0.909, 19.432], [1.853, 2.395, 18.09], [5.586, 1.808, 23.675], [2.084, 9.87, 23.601], [0.338, 3.745, 17.968], [2.241, 5.998, 19.515], [3.828, 9.903, 21.648], [3.895, 9.043, 12.908], [6.906, 7.905, 16.558], [5.899, 6.703, 15.263], [3.15, 3.047, 14.5], [1.866, 6.461, 18.266], [3.387, 3.889, 10.585], [0.23, 1.204, 17.87], [4.368, 0.326, 17.573], [1.893, 3.633, 14.24], [5.268, 7.407, 19.058], [2.424, 1.687, 16.287], [5.231, 5.912, 12.854], [7.692, 6.699, 13.219], [3.036, 6.32, 14.552], [0.431, 10.228, 19.477], [2.86, 9.123, 16.068], [2.118, 8.942, 19.955], [3.164, 1.903, 15.216], [7.231, 1.969, 13.969], [1.751, 6.005, 14.884], [2.541, 6.766, 11.538]]}, "structure_after_r2SCAN": {"cell_angstrom": [10.5, 10.5, 29.0], "elements": "Si O O O O Si O Si O O O O O O O O Si O O O O Si Si O Si Si Si Si O O O O O O O O O Si O O O Si Si O O O Si O Si Si Si Si O O Si O O O O O O O Si Si O O Si Si O Si O O O O O O O Hf O O O O O O Hf Hf Hf Hf Hf Hf Hf O O Hf Hf Hf Hf Hf Hf Hf Hf Hf Hf O O O O O Hf O O O Hf O O Hf O O O O O O O O O O O O O Hf O O Hf O O O O O Hf O O O O O O Sn O O B B O O B B O O O O Sn O O B O B O", "tags": "000001100110010111111111100010001000000110111110011101001001010011111110221112121112121112222121111112212212211121221112221222122211222211122112111111111111111111111", "positions_angstrom": [[9.438, 1.567, 7.461], [3.667, 6.087, 7.62], [10.252, 8.343, 5.84], [7.912, 2.169, 7.614], [0.241, 3.894, 8.742], [10.193, 9.416, 12.622], [5.508, 0.852, 12.493], [0.986, 3.529, 7.368], [6.335, 0.138, 7.375], [9.152, 8.237, 15.972], [6.354, 3.294, 11.658], [3.45, 8.221, 9.143], [4.907, 9.695, 5.483], [1.138, 2.132, 10.734], [9.073, 8.654, 8.34], [1.368, 3.27, 12.992], [0.973, 6.931, 11.327], [8.67, 3.116, 15.946], [0.247, 5.437, 11.051], [0.304, 9.531, 17.58], [4.491, 4.106, 9.182], [7.694, 8.193, 12.137], [7.279, 3.219, 15.117], [0.345, 9.966, 14.027], [9.87, 4.828, 9.758], [6.342, 1.71, 7.73], [2.511, 9.424, 8.553], [1.383, 8.343, 6.044], [6.185, 8.552, 11.812], [2.467, 2.821, 7.491], [5.47, 8.047, 7.424], [5.261, 2.635, 6.914], [7.044, 4.676, 14.41], [9.355, 0.16, 6.68], [1.267, 4.969, 6.694], [10.402, 2.577, 6.605], [9.43, 6.233, 9.08], [3.481, 10.419, 5.895], [10.253, 1.352, 8.855], [1.851, 10.373, 9.645], [5.206, 6.739, 9.815], [2.72, 5.62, 6.374], [4.104, 0.238, 12.949], [8.524, 3.905, 10.079], [6.281, 2.164, 9.311], [7.875, 1.533, 11.288], [2.189, 2.439, 11.869], [7.583, 8.795, 6.095], [6.082, 9.27, 6.56], [7.328, 2.832, 10.381], [6.758, 1.888, 12.447], [9.514, 7.734, 9.554], [2.229, 6.995, 5.61], [10.411, 10.375, 11.322], [9.071, 9.065, 6.751], [2.196, 9.582, 5.325], [4.027, 0.953, 14.664], [1.453, 8.596, 7.65], [3.56, 4.339, 5.707], [8.498, 7.92, 10.771], [3.37, 10.364, 7.535], [0.561, 7.869, 10.041], [4.518, 7.212, 8.432], [3.714, 2.834, 6.394], [5.96, 2.884, 16.026], [0.299, 7.883, 12.515], [4.319, 10.43, 15.983], [6.515, 6.067, 13.817], [2.841, 1.066, 12.393], [0.574, 0.75, 10.122], [3.395, 3.397, 11.356], [3.457, 1.497, 5.464], [0.454, 10.421, 21.445], [3.958, 2.647, 21.653], [7.358, 4.157, 17.958], [7.512, 1.635, 17.888], [3.162, 6.738, 17.561], [7.457, 1.175, 23.034], [5.53, 9.034, 19.698], [7.453, 10.42, 21.447], [5.314, 8.077, 17.557], [5.662, 1.259, 19.598], [2.158, 4.041, 19.78], [5.705, 7.582, 23.465], [9.18, 2.846, 17.866], [3.956, 1.173, 23.032], [7.472, 5.518, 19.321], [4.058, 7.624, 15.893], [0.517, 8.91, 15.644], [2.205, 9.012, 21.93], [9.206, 3.765, 21.949], [9.204, 5.139, 23.419], [2.207, 2.325, 23.469], [9.371, 8.066, 18.234], [5.706, 9.012, 21.929], [0.374, 5.361, 19.422], [5.833, 2.779, 18.006], [7.596, 10.77, 19.326], [4.519, 7.443, 11.573], [3.937, 5.196, 19.359], [3.959, 10.654, 19.364], [7.455, 6.431, 23.044], [3.955, 6.432, 23.043], [1.459, 7.232, 15.297], [9.205, 7.58, 23.465], [5.704, 10.386, 23.396], [7.726, 6.887, 17.745], [2.203, 5.139, 23.418], [5.706, 3.763, 21.95], [8.586, 9.335, 12.897], [9.265, 9.281, 19.825], [5.517, 9.445, 15.482], [0.455, 6.431, 23.042], [0.743, 7.014, 18.015], [3.953, 5.171, 21.464], [0.456, 1.175, 23.033], [1.501, 4.914, 14.634], [5.67, 4.112, 19.818], [7.752, 9.47, 17.803], [0.454, 5.173, 21.463], [5.705, 5.14, 23.418], [7.456, 5.173, 21.463], [9.257, 6.58, 19.657], [0.456, 2.65, 21.654], [9.208, 10.384, 23.398], [2.204, 7.581, 23.463], [3.939, 3.801, 17.911], [3.956, 7.895, 21.648], [0.454, 7.894, 21.646], [9.206, 9.01, 21.93], [5.561, 6.639, 19.424], [9.318, 1.298, 19.563], [2.207, 3.764, 21.949], [9.206, 2.324, 23.471], [7.455, 7.894, 21.647], [7.457, 2.649, 21.655], [9.204, 4.06, 19.743], [2.416, 1.411, 19.229], [1.994, 2.903, 17.896], [5.708, 2.324, 23.472], [2.206, 10.386, 23.398], [0.441, 4.224, 17.762], [2.268, 6.526, 19.65], [3.951, 10.42, 21.445], [3.868, 9.177, 12.932], [7.104, 8.273, 16.321], [6.023, 6.958, 15.205], [3.317, 3.275, 14.25], [2.067, 6.939, 18.362], [4.002, 3.742, 10.24], [0.385, 1.682, 17.724], [4.545, 0.654, 17.393], [2.064, 3.859, 13.984], [5.478, 7.906, 18.896], [2.595, 2.094, 16.151], [5.284, 6.094, 12.789], [7.74, 6.912, 13.178], [3.455, 6.22, 14.702], [0.567, 10.715, 19.256], [3.031, 9.397, 16.043], [2.238, 9.438, 19.743], [3.311, 2.192, 15.045], [7.319, 2.102, 13.927], [2.112, 6.11, 14.847], [2.543, 6.788, 11.586]]}, "run_times": ["melt and quench of 2 cells with the learned potential PET-MAD, 64 runs (165 atoms): 3,891 to 7,274 s each on 4 vCPUs (AMD EPYC).", "r²SCAN relaxation, 127 runs (165 atoms): 132 to 909 s each on 16 vCPUs (AMD EPYC, Intel Xeon).", "HSE06 single point, 4 runs (165 atoms): 714 to 772 s each on 16 vCPUs (Intel Xeon)."]}